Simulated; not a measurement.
{"material": "amorphous SiO₂/largely crystalline HfO₂ with an oxide layer of 75% Pa and 25% B", "family": "dipole layers between amorphous silica and largely crystalline hafnia", "design": {"dopant": "B", "codopant": "Pa", "share": 75}, "added_cations_1e14_per_cm2": {"B": 1.81, "Pa": 5.44}, "method": "Learned potentials made this structure. NEP89 quenched the two films, and PET-MAD relaxed them, and then, with every mass set to 25 u, melted the middle of the stack at 5000 K, held it at 3200 K for 4.5 ps, cooled it to 1400 K in 9 ps and then to 100 K, and relaxed it. r²SCAN at 500 eV (PAW, Γ point, dipole correction) then relaxed it for up to 12 steps, towards 0.12 eV/Å. Atoms tagged 0 stayed where the potentials put them, and those tagged 2 moved as one body. The undoped stacks' and crystalline oxides' values were calculated beforehand in the DFT code, with the same PAW files. A threshold shift is the vacuum step of a blank, which is the same stack with a layer of HfO₂, less this stack's.", "check_against_measurements": "This method missed its check: for six elements, differences between mean shifts were 0.32 V off, where 0.25 was allowed and predicting no change gives 0.44. That supports a large change's direction, and not its size. The other quantities are unchecked. No measured shift was compared for B. No measured shift was compared for Pa.", "limits": "There is no silicon channel, gate metal or fixed charge, and the layer was put at the interface by hand. The potentials have no explicit long-range electrostatics. PET-MAD's energies favour large dipoles more than r²SCAN's do, so it probably exaggerates differences between layers. The slab's free faces can set its gap. The melt's height is fixed by an assumed volume for each oxide, which the added thickness mostly repeats.", "note": "This is one small glass. Its step scatters from glass to glass by 0.6 to 1.2 V, depending on the layer, so only the mean of many is a prediction. A state's shares are as the DFT code divides it among the atoms, and another division would give other shares.", "zero_of_the_shifts": "The blank only adds HfO₂ to HfO₂, which should shift nothing, yet its vacuum step lies 0.26 ± 0.05 V from that of the stack with no layer, for an unknown cause. So the zero of these shifts is unsure by about that much, and those from the blank were mostly more negative than the measured ones. This layer's mean shift is negative from the blank and positive from the stack with no layer, so the calculation doesn't show which way it moves a threshold.", "threshold_shift_of_all_cells_V": {"mean": -0.244, "standard_error": 0.064, "cells": 126, "mean_from_the_stack_with_no_layer": 0.022}, "r2SCAN": {"vacuum_step_hafnia_less_silica_eV": -0.38, "slab_gap_eV": 2.452, "highest_filled_state_shares": {"O": 0.95, "Si": 0.0, "Hf": 0.05, "Pa": 0.0, "B": 0.0}, "lowest_empty_state_shares": {"O": 0.09, "Si": 0.0, "Hf": 0.0, "Pa": 0.91, "B": 0.0}, "threshold_shift_V": -1.17, "largest_force_left_eV_per_angstrom": 0.076, "dopants": {"B": {"effective_coordination_number": 2.98, "oxygen_bond_angstrom": 1.373, "share_of_its_oxygens_on_Si": 0.17, "share_of_its_oxygens_on_Hf": 0.5}, "Pa": {"effective_coordination_number": 5.47, "oxygen_bond_angstrom": 2.191, "share_of_its_oxygens_on_Si": 0.39, "share_of_its_oxygens_on_Hf": 0.52}}, "Si_O_Si_bridges": 42, "oxygens_on_one_Si": 12, "O_O_bonds": 0}, "structure_from_the_learned_potentials": {"cell_angstrom": [10.5, 10.5, 30.0], "elements": "O O Si O O O O O O O Si O O O Si Si O O Si Si O O Si Si O O Si O Si Si O Si Si Si Si Si O Si Si O Si O Si O O O O O Si O O O O O O Si O O O O O O O Si O O Si O O O O O Hf O O Hf O O O O O Hf Hf Hf O Hf O O O O Hf O O O Hf O O Hf Hf O O O O O O O Hf O O O Hf Hf Hf O O O O O O O O Hf O O O Hf Hf Hf O Hf O Hf O O Hf O O O O Hf Hf Hf O O O O O Pa O O Pa O O O Pa O O B O Pa O O O Pa O O O B O Pa", "tags": "01011101001011010000100101111100011100000000010100001111011111011111100021121221221111222221221111221121121221112112212122112112122221121122122111111111111111111111111111", "positions_angstrom": [[8.918, 8.432, 8.66], [3.212, 1.32, 11.995], [9.775, 1.052, 7.426], [7.94, 10.177, 10.439], [9.856, 8.288, 11.025], [5.689, 0.579, 11.446], [4.837, 8.443, 8.258], [8.154, 6.758, 12.986], [6.283, 1.078, 8.874], [0.777, 1.049, 6.839], [7.006, 6.55, 11.87], [5.702, 6.305, 5.83], [1.166, 9.79, 9.946], [4.42, 6.584, 10.145], [7.134, 6.383, 6.702], [0.63, 10.464, 13.092], [3.78, 4.45, 5.575], [2.109, 9.531, 5.714], [1.842, 8.138, 6.556], [5.511, 2.351, 8.228], [1.947, 0.016, 16.194], [2.535, 3.349, 7.528], [4.111, 5.93, 6.225], [8.102, 3.862, 10.765], [6.579, 3.515, 8.005], [1.396, 9.127, 12.446], [0.652, 0.832, 10.139], [3.149, 5.541, 12.214], [0.966, 8.521, 10.97], [8.489, 8.658, 10.202], [4.159, 5.885, 7.849], [8.142, 3.76, 7.728], [2.794, 3.078, 9.098], [9.553, 3.646, 13.456], [2.976, 5.911, 10.646], [8.407, 6.313, 14.514], [8.94, 2.442, 7.127], [2.239, 0.499, 6.412], [9.228, 8.556, 7.069], [8.087, 7.658, 6.3], [5.133, 6.892, 8.693], [8.111, 5.044, 6.702], [3.501, 2.99, 6.264], [4.367, 2.756, 9.297], [4.866, 2.257, 6.754], [2.535, 7.837, 19.695], [2.849, 6.98, 5.907], [7.061, 5.066, 11.166], [3.508, 9.333, 8.587], [3.264, 0.193, 7.693], [6.653, 6.576, 8.244], [2.259, 8.384, 8.124], [7.305, 7.665, 10.712], [1.869, 7.188, 10.662], [8.557, 2.45, 13.958], [4.143, 0.071, 11.525], [0.204, 7.961, 6.612], [2.538, 4.54, 9.871], [7.459, 2.363, 10.83], [5.624, 6.815, 12.672], [4.077, 9.288, 12.525], [0.183, 0.833, 11.732], [8.663, 4.085, 9.238], [6.873, 0.908, 10.404], [3.746, 9.908, 10.076], [9.276, 3.94, 11.865], [1.248, 1.403, 15.675], [1.744, 1.993, 9.735], [9.184, 7.427, 15.372], [9.102, 10.183, 6.817], [2.8, 1.732, 5.481], [9.939, 0.973, 9.046], [0.002, 8.063, 24.092], [0.392, 10.436, 18.559], [2.653, 3.002, 18.497], [7.002, 2.816, 24.094], [3.192, 4.938, 14.859], [1.755, 4.109, 24.466], [3.502, 1.34, 22.705], [5.18, 5.2, 20.801], [0.0, 9.315, 22.508], [3.502, 2.814, 24.092], [3.514, 4.001, 16.923], [3.636, 9.305, 20.409], [8.363, 7.681, 20.433], [8.722, 6.426, 19.065], [8.752, 1.67, 24.519], [3.502, 6.591, 22.707], [7.003, 6.59, 22.706], [8.75, 9.359, 24.466], [8.752, 5.478, 22.994], [8.74, 4.846, 20.767], [0.003, 6.593, 22.703], [1.751, 1.668, 24.517], [1.732, 1.298, 19.356], [1.984, 8.125, 17.069], [5.332, 10.482, 20.869], [0.184, 4.023, 20.453], [3.502, 8.065, 24.093], [5.251, 1.668, 24.518], [1.776, 5.294, 20.81], [5.004, 2.757, 19.956], [0.001, 1.342, 22.706], [3.553, 0.156, 18.713], [0.01, 5.325, 18.921], [5.252, 6.918, 24.518], [5.338, 6.502, 18.788], [7.001, 9.314, 22.51], [0.001, 4.065, 22.512], [8.582, 0.078, 20.64], [7.039, 9.198, 20.443], [3.553, 9.475, 16.878], [7.003, 8.063, 24.093], [6.977, 10.239, 14.85], [10.214, 7.588, 18.043], [5.248, 4.109, 24.467], [8.748, 4.11, 24.468], [8.75, 9.698, 16.94], [7.002, 1.341, 22.706], [7.368, 2.259, 19.372], [8.754, 6.918, 24.519], [5.252, 0.228, 22.993], [4.985, 2.673, 17.054], [2.046, 0.051, 20.867], [3.502, 4.064, 22.508], [3.397, 3.999, 20.321], [6.787, 3.884, 20.398], [1.75, 0.229, 22.991], [6.986, 5.225, 18.912], [5.252, 5.479, 22.994], [5.251, 9.358, 24.467], [8.75, 0.23, 22.993], [7.001, 4.063, 22.51], [4.634, 2.537, 13.986], [5.601, 1.384, 18.456], [1.75, 9.359, 24.464], [7.434, 1.648, 16.966], [0.713, 3.526, 13.454], [3.502, 9.313, 22.509], [0.002, 2.814, 24.094], [1.575, 6.65, 18.47], [1.751, 5.479, 22.994], [1.75, 6.918, 24.518], [10.236, 9.807, 14.267], [5.355, 7.934, 20.23], [10.351, 1.538, 16.392], [5.2, 0.14, 16.653], [3.759, 7.441, 13.464], [1.836, 2.724, 20.836], [4.784, 8.119, 17.684], [6.745, 8.952, 16.459], [1.865, 5.529, 16.663], [7.243, 7.48, 17.926], [1.432, 1.091, 14.0], [9.001, 0.854, 18.563], [10.342, 2.374, 19.338], [6.937, 6.341, 15.323], [2.219, 5.831, 15.368], [9.205, 4.921, 14.427], [6.705, 1.932, 15.083], [2.323, 2.646, 15.713], [6.578, 4.035, 15.339], [3.554, 5.385, 18.672], [2.799, 3.039, 13.411], [1.883, 6.927, 14.636], [4.318, 8.477, 15.164], [6.82, 10.148, 18.619], [6.212, 5.246, 15.826], [5.2, 5.44, 16.723], [0.065, 8.852, 16.247]]}, "structure_after_r2SCAN": {"cell_angstrom": [10.5, 10.5, 30.0], "elements": "O O Si O O O O O O O Si O O O Si Si O O Si Si O O Si Si O O Si O Si Si O Si Si Si Si Si O Si Si O Si O Si O O O O O Si O O O O O O Si O O O O O O O Si O O Si O O O O O Hf O O Hf O O O O O Hf Hf Hf O Hf O O O O Hf O O O Hf O O Hf Hf O O O O O O O Hf O O O Hf Hf Hf O O O O O O O O Hf O O O Hf Hf Hf O Hf O Hf O O Hf O O O O Hf Hf Hf O O O O O Pa O O Pa O O O Pa O O B O Pa O O O Pa O O O B O Pa", "tags": "01011101001011010000100101111100011100000000010100001111011111011111100021121221221111222221221111221121121221112112212122112112122221121122122111111111111111111111111111", "positions_angstrom": [[8.918, 8.432, 8.66], [3.369, 1.309, 11.851], [9.775, 1.052, 7.426], [8.007, 10.134, 10.406], [9.948, 8.281, 11.004], [5.796, 0.492, 11.404], [4.837, 8.443, 8.258], [8.509, 6.628, 12.888], [6.283, 1.078, 8.874], [0.777, 1.049, 6.839], [7.255, 6.442, 11.888], [5.702, 6.305, 5.83], [1.191, 9.786, 9.855], [4.461, 6.577, 10.153], [7.134, 6.383, 6.702], [0.872, 10.427, 13.03], [3.78, 4.45, 5.575], [2.109, 9.531, 5.714], [1.842, 8.138, 6.556], [5.511, 2.351, 8.228], [2.5, -0.111, 15.974], [2.535, 3.349, 7.528], [4.111, 5.93, 6.225], [8.238, 3.773, 10.773], [6.579, 3.515, 8.005], [1.597, 9.11, 12.308], [0.676, 0.816, 10.11], [3.246, 5.509, 12.141], [1.046, 8.515, 10.887], [8.563, 8.622, 10.213], [4.159, 5.885, 7.849], [8.142, 3.76, 7.728], [2.794, 3.078, 9.098], [9.9, 3.499, 13.331], [2.998, 5.9, 10.593], [8.893, 6.195, 14.396], [8.94, 2.442, 7.127], [2.239, 0.499, 6.412], [9.228, 8.556, 7.069], [8.087, 7.658, 6.3], [5.133, 6.892, 8.693], [8.111, 5.044, 6.702], [3.501, 2.99, 6.264], [4.367, 2.756, 9.297], [4.866, 2.257, 6.754], [3.228, 7.65, 19.526], [2.849, 6.98, 5.907], [7.207, 4.946, 11.242], [3.508, 9.333, 8.587], [3.264, 0.193, 7.693], [6.653, 6.576, 8.244], [2.259, 8.384, 8.124], [7.436, 7.578, 10.733], [1.902, 7.154, 10.574], [8.95, 2.295, 13.869], [4.255, 0.005, 11.487], [0.204, 7.961, 6.612], [2.536, 4.53, 9.853], [7.574, 2.289, 10.822], [5.888, 6.678, 12.716], [4.222, 9.259, 12.516], [0.286, 0.783, 11.718], [8.663, 4.085, 9.238], [6.954, 0.864, 10.362], [3.766, 9.848, 10.077], [9.502, 3.822, 11.768], [1.757, 1.281, 15.523], [1.753, 1.988, 9.713], [9.688, 7.314, 15.22], [9.102, 10.183, 6.817], [2.8, 1.732, 5.481], [9.939, 0.973, 9.046], [0.639, 7.917, 23.807], [0.978, 10.252, 18.27], [3.266, 2.814, 18.251], [7.639, 2.669, 23.809], [3.619, 4.947, 14.684], [2.392, 3.963, 24.181], [4.139, 1.194, 22.42], [5.804, 5.052, 20.518], [0.638, 9.169, 22.223], [4.139, 2.668, 23.807], [4.076, 3.853, 16.709], [4.284, 9.154, 20.168], [9.006, 7.484, 20.232], [9.312, 6.23, 18.848], [9.389, 1.524, 24.234], [4.139, 6.445, 22.422], [7.64, 6.444, 22.421], [9.388, 9.212, 24.181], [9.39, 5.332, 22.709], [9.34, 4.674, 20.494], [0.64, 6.447, 22.418], [2.388, 1.522, 24.232], [2.321, 1.116, 19.104], [2.598, 7.973, 17.0], [5.983, 10.362, 20.545], [0.79, 3.826, 20.191], [4.139, 7.918, 23.808], [5.889, 1.522, 24.233], [2.376, 5.158, 20.472], [5.608, 2.609, 19.691], [0.639, 1.195, 22.421], [4.158, 0.01, 18.47], [0.579, 5.099, 18.667], [5.89, 6.772, 24.233], [5.951, 6.358, 18.57], [7.638, 9.168, 22.225], [0.638, 3.919, 22.227], [9.194, -0.084, 20.32], [7.69, 9.012, 20.164], [4.11, 9.319, 16.683], [7.64, 7.917, 23.808], [7.525, 10.048, 14.673], [10.824, 7.373, 17.875], [5.885, 3.963, 24.182], [9.386, 3.964, 24.183], [9.371, 9.503, 16.788], [7.639, 1.195, 22.422], [7.96, 2.092, 19.102], [9.392, 6.772, 24.234], [5.889, 0.082, 22.708], [5.542, 2.477, 16.792], [2.666, -0.114, 20.592], [4.139, 3.918, 22.223], [4.016, 3.83, 20.07], [7.401, 3.718, 20.128], [2.388, 0.082, 22.706], [7.58, 5.031, 18.628], [5.889, 5.332, 22.709], [5.888, 9.212, 24.182], [9.388, 0.083, 22.708], [7.639, 3.917, 22.225], [4.954, 2.468, 13.786], [6.174, 1.186, 18.269], [2.387, 9.213, 24.179], [7.968, 1.468, 16.684], [1.058, 3.415, 13.255], [4.139, 9.167, 22.224], [0.639, 2.668, 23.809], [2.191, 6.419, 18.4], [2.388, 5.333, 22.709], [2.388, 6.772, 24.234], [10.656, 9.73, 14.281], [5.989, 7.787, 20.0], [10.915, 1.486, 16.321], [5.767, -0.017, 16.386], [4.003, 7.33, 13.356], [2.46, 2.564, 20.58], [5.429, 8.001, 17.436], [7.352, 8.799, 16.272], [2.349, 5.336, 16.569], [7.83, 7.328, 17.79], [1.788, 1.035, 13.853], [9.596, 0.732, 18.275], [10.937, 2.165, 19.13], [7.464, 6.2, 15.249], [2.627, 5.73, 15.3], [9.66, 4.792, 14.312], [7.041, 1.768, 14.946], [2.801, 2.556, 15.502], [6.99, 3.904, 15.016], [4.14, 5.218, 18.436], [3.14, 3.003, 13.246], [2.188, 6.862, 14.658], [4.715, 8.265, 14.974], [7.422, 9.989, 18.333], [6.703, 5.086, 15.611], [5.717, 5.259, 16.53], [0.682, 8.634, 16.167]]}, "run_times": ["melt and quench of 2 cells with the learned potential PET-MAD, 64 runs (170 atoms): 2,174 to 5,826 s each on 4 vCPUs (AMD EPYC, Intel Xeon).", "r²SCAN relaxation, 128 runs (170 atoms): 224 to 2,794 s each on 16 vCPUs (AMD EPYC, Intel Xeon).", "HSE06 single point, 4 runs (170 atoms): 547 to 1,471 s each on 16 vCPUs (AMD EPYC, Intel Xeon)."]}